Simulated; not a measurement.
{"property": "core-level binding energies and their shifts (XPS)", "surface": "bare Ir(111)", "species": "F (fluorine atom), adsorbed whole. It is bonded to 1 Ir of the surface.", "structure_from": "r²SCAN+rVV10 in our DFT code relaxed it, after a search with a learned potential. It's the lowest structure found in which the adsorbate stays whole, and its reactions, which may lead lower, weren't searched for. In that functional it lies at -3.44 eV from the clean slab and the free adsorbate.", "series": ["Core levels after adsorption of single atoms on bare Ir(111), changing the element", "Core levels after adsorption of the radicals CH3, NH2, OH and F on bare Ir(111), changing the element", "Core levels after adsorption of F on the close-packed faces of bare metals, changing the metal"], "slab": "The slab was cut from the bulk crystal, with 4 atomic layers. The lowest 2 are held at the bulk's places. Here its cell has 64 Ir and F in all, on 1.02 nm², which makes 0.98 of the added species per nm².", "definition": "A binding energy is the energy that takes one electron out of that atom's core shell, with the other electrons relaxed and the nuclei held, as in the main line of an X-ray photoelectron spectrum (XPS). It counts from the Fermi level. For a shift from a gas, the clean face's work function is added. A shift is this line less the other, so that a positive one is a higher binding energy. Its initial-state part is the change in the depth of the shell's Kohn–Sham level without a hole, and its final-state part is the rest, which is negative where the hole is better screened. Satellites, multiplets and vibrations are left out.", "method": "Plane-wave PAW DFT in VASP 6.6.1, in r²SCAN, RPBE and PBEsol, all on that one structure, with a cutoff of 450 eV, real-space projectors, Gaussian smearing of 0.15 eV, a shifted 3×3 mesh, and the Coulomb kernel cut off across the vacuum. The PAW files are Ir and F. Each energy is the difference of two self-consistent total energies, with and without the hole (ΔSCF). The hole is spherical and has no spin, and the rest of the core is frozen. The runs have no spin. The electron goes to the Fermi level. Our own classical correction, for a charge and its mirror image with the calculated dipole, takes out the repulsion of the hole's periodic images. Charges are Bader's, from critic2, and count the hole's own. They're only a rough guide to a shift, since a hole makes its atom's basin swell, and the border between two atoms of one element moves easily. So a species' gain of Bader electrons overstates what the hole draws from the slab, most of all where its atom is bonded to the surface. A bond here is a distance within about 0.4 Å of the sum of two covalent radii.", "scale": "The calculation gives only differences, so each functional is made to match one measured line of each element, which no shift depends on: F 1s at 694.31 eV in HF gas (as given by Beach, 1985); Ir 4f7/2 at 60.8 eV from the Fermi level in iridium (as given by the X-Ray Data Booklet).", "known_errors": "Our lab check was on faces of metals, clean and with atoms or small molecules. r²SCAN missed 19 measured shifts of the substrate's own top atoms by 0.07 eV on average, or 20% of their mean size (RPBE by 0.06 eV and PBEsol by 0.06 eV), and by 0.1 at most, and had the right sign in 15 of the 15 of 0.2 eV or more. It missed 34 binding energies by 0.20 eV on average, or 0.05% (RPBE by 0.26 eV and PBEsol by 0.27 eV), and by 0.7 at most. In a change of those from one species or surface to another it missed by 0.29 eV, or 23% of the changes' mean size. That met our own marks. It had no case like this one, with such a species on this sort of substrate, so these values' errors may be larger. On the molecules by which we chose the PAW files, r²SCAN's shifts differed on average from those of all-electron PySCF, whose whole core relaxes, by 0.03 eV for F (3%; 8 molecules; 0.01 eV in the final-state part alone). No all-electron calculation has tested the frozen core of Ir. In tests on Al, Cu or Ru, a line moved by 0.02 eV on average and 0.07 at most with the holes twice as far apart, at the same coverage (6 holes, in PBEsol); by 0.01 eV on average and 0.02 at most with a finer k-mesh (6 holes, in PBEsol); by 0.04 eV on average and 0.14 at most with a cutoff of 600 eV and exact projectors (6 holes, in r²SCAN). At the top of a tall species the holes' distance moved one by 0.11 eV. No thicker slab of a metal was tested. No shift of a surface species from a free molecule was checked against measurements, and such a one also has the error of the face's vacuum level. The lines are for this coverage, and include the field of the species in the other cells. In three PBEsol tests outside metals, a quarter of the coverage moved a line by 0.14 to 0.37 eV, or 14 to 27% of the species' change to the vacuum level. A line also depends on its structure: bonds 0.02 Å shorter moved one molecule's Hf 4f by 0.22 eV.", "substrate": {"about": "Its own lines are of a hole in a supercell of 64 atoms of the bulk crystal, at the slab's calculated lattice. The scales' crystals have lattices of their own, so even a pure metal's line can differ a little from the one that sets its scale.", "binding_energy_eV": {"Ir 4f7/2": {"r²SCAN": 60.81, "RPBE": 60.81, "PBEsol": 60.81}}, "clean_face's_work_function_eV": {"r²SCAN": 5.56, "RPBE": 5.35, "PBEsol": 5.64}, "work_function_with_the_species_in_r²SCAN_eV": 5.92}, "lines": [{"line": "F 1s", "atom": "F1", "which_is": "F, bonded to Ir of the surface", "atoms_like_it_with_itself": 1, "bond_lengths_ang": {"surface Ir": [1.94]}, "height_over_the_clean_face's_outermost_heavy_atom_ang": 2.0, "binding_energy_eV": {"r²SCAN": 681.76, "RPBE": 681.89, "PBEsol": 681.95}, "shifts": [{"from": "free HF's F bonded to H", "eV": {"r²SCAN": -6.99, "RPBE": -7.07, "PBEsol": -6.71}, "initial-state_part_in_r²SCAN_eV": -1.04, "final-state_part_in_r²SCAN_eV": -5.95}], "in_r²SCAN": {"bader_charge_without_and_with_the_hole_e": [-0.58, 0.0], "species'_gain_of_bader_electrons_with_the_hole": 0.42, "correction_for_the_hole's_images_already_included_eV": -0.02}}, {"line": "Ir 4f7/2", "atom": "Ir2", "which_is": "surface Ir bonded to 9 Ir, and to F of the species", "atoms_like_it_with_itself": 1, "bond_lengths_ang": {"Ir": "2.69 to 2.74", "species F": [1.94]}, "height_over_the_clean_face's_outermost_heavy_atom_ang": 0.1, "binding_energy_eV": {"r²SCAN": 60.93, "RPBE": 60.93, "PBEsol": 60.95}, "shifts": [{"from": "the substrate's own line", "eV": {"r²SCAN": 0.13, "RPBE": 0.12, "PBEsol": 0.14}, "initial-state_part_in_r²SCAN_eV": 0.13, "final-state_part_in_r²SCAN_eV": 0.0}], "in_r²SCAN": {"bader_charge_without_and_with_the_hole_e": [0.32, 0.13], "correction_for_the_hole's_images_already_included_eV": 0.0}}], "agreement_of_the_functionals": {"shifts_whose_sign_they_agree_on": 2, "shifts_whose_sign_they_disagree_on": 0, "their_mean_span": "0.18 eV, or 5% of the shifts' mean size"}, "clean_face's_top_atoms'_binding_energies_in_r²SCAN_eV": ["Ir bonded to 9 Ir, 0.0 Å deep: 60.34", "Ir bonded to 12 Ir, 2.2 Å deep: 60.96"], "structure": {"about": "In Å, with z along the outward normal. The atoms with lines are numbered, and the rest of the species and the slab's nearest atoms follow.", "cell_ang": [[10.844, 0.0, 0.0], [-5.422, 9.391, 0.0], [0.0, 0.0, 19.0]], "atoms": ["F1 0.00 0.00 0.00", "Ir2 0.02 -0.01 -1.94", "Ir 0.01 -1.56 -4.15", "Ir -1.33 0.77 -4.14", "Ir 1.35 0.77 -4.15", "Ir 1.38 2.36 -2.01", "Ir -1.36 -2.37 -2.01", "Ir 1.38 -2.38 -2.01", "Ir -1.35 2.37 -2.01", "Ir 2.75 -0.01 -2.01", "Ir -2.72 -0.01 -2.01"]}, "run_times": ["the ground state of a slab in VASP, in PBEsol and then RPBE and then r²SCAN (65 atoms): 2,286 s on 16 vCPUs (Intel Xeon).", "a core hole of a slab in VASP, in PBEsol and then RPBE and then r²SCAN, 2 runs (65 atoms): 1,550 to 2,248 s each on 16 vCPUs (AMD EPYC)."]}